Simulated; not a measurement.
{"formula": "CdZn4Se4S", "space_group": "Imm2", "property": "point defect", "of": {"defect": "Zn vacancy", "site": ["Zn", "4d", 0, 0.203, 0.0213]}, "method": {"name": "r²SCAN supercell at one k-point, searched from several starting structures in PBEsol, corrected for its size, and set against HSE06's band edges", "program": "VASP 6.6.1, with our DFT code for the band edges and the permittivity, and pydefect 0.10.1 for the correction", "known_error": "This sort of defect wasn't checked systematically, but donors' levels deeper than 0.1 eV were 0.4 eV from measured ones on average, and anion vacancies' 0.6 eV, and localised holes were up to 0.8 eV too deep; formation energies were 0.5 eV off for Schottky and Frenkel pairs, nearly all in halides, and a like calculation of neutral oxygen vacancies was 0.8 eV off."}, "notes": ["At a charge of 0 or above, the vacancy's holes can bond the anions around it in many ways. So further starting structures brought those anions together, or moved one towards the empty site. The most promising new structures, if any, were also relaxed in r²SCAN, and count where it finds them clearly lower. A still lower one isn't ruled out.", "The remaining notes are on the crystal's structure and ground state.", "The gap in r²SCAN is typically 20 to 30% too narrow, by our tests."], "caution": "Some of these results are doubtful; see the notes after them.", "structure": {"cell": {"a": 4.03, "b": 20.11, "c": 5.722}, "sites": [["Cd", "2a", 0, 0, 0], ["Zn", "4d", 0, 0.203, 0.0213], ["Zn", "4d", 0, 0.4007, 0.0198], ["Se", "4d", 0, 0.105, 0.2758], ["Se", "4d", 0, 0.3016, 0.2743], ["S", "2b", 0, 0.5, 0.2309]], "relaxed_in": "r²SCAN", "starting_structure": "a calculated one from the Materials Project"}, "values": {"host_band_gap_eV": 2.3, "stable_charges": [2, -1, -2], "further_charges_may_be_stable": true, "transition_levels": [{"charges": "+2/-1", "above_valence_band_eV": null, "below_conduction_band_eV": null}, {"charges": "-1/-2", "above_valence_band_eV": 1.07, "below_conduction_band_eV": 1.23, "kind": "hole localised at the defect"}], "formation_energy_with_fermi_level_at_valence_band_top_eV": {"+2": 1.48, "0": 2.23, "-1": 2.53, "-2": 3.61}, "formation_energy_with_fermi_level_in_mid_gap_eV": 1.31, "growth_for_these_energies": {"favours_the_defect": "most", "chemical_potentials_from_elements_at_0_K_eV": {"Zn": -1.7}, "in_equilibrium_with": ["the phases into which the crystal would decompose, in its place", "elemental Se", "solid ZnSe from the Materials Project"]}, "opposite_growth": {"chemical_potentials_from_elements_at_0_K_eV": {"Zn": -0.17}, "in_equilibrium_with": ["the phases into which the crystal would decompose, in its place", "elemental Cd", "solid CdSe from the Materials Project", "solid ZnSe from the Materials Project"], "adds_to_formation_energy_eV": 1.53}, "unpaired_electrons": {"+2": 0, "-1": 1, "-2": 0}, "capture_of_a_carrier": {"charge_before": -1, "captures": "electron", "zero_phonon_line_eV": 1.23, "relaxation_energy_eV": 0.37, "mean_phonon_energy_meV": 20, "huang_rhys_factor": 18.6, "classical_barrier_to_nonradiative_capture_eV": 0.5, "emission_peak_if_radiative_eV": 0.86, "emission_width_at_300_K_eV": 0.33}}, "ground_state": {"method": "r²SCAN", "program": "our DFT code", "energy_above_hull_meV_per_atom": 13, "magnetic_order": "none"}, "notes_on_the_results": {"notes": ["Charges from +4 to −2 were calculated, in a supercell of 50 atoms whose images lie 9.9 Å apart. There, at one mean-value k-point, away from Γ, VASP relaxed 40 defect structures with PBEsol, and then, with r²SCAN, the best at each charge that the defect held. A relaxation stops, often at its first step in the second functional, once it is predicted to gain under 4 meV more in the first or 8 meV in the second, and that gain is counted. One that runs out of steps may have up to 50 meV left. The size correction (after Kumagai and Oba) uses a static permittivity of 9.5. Of two sites it is on the one that is lowest at a charge of −2, by 0.02 eV in PBEsol. Its other charges were started only there, and on another site its levels may differ.", "Aligned by the mean electrostatic potential, HSE06's valence-band top lies 0.34 eV below r²SCAN's, and its conduction-band bottom 0.21 eV above r²SCAN's, whose gap is 1.75 eV with the supercell's settings. Unless it is said below, a deep level stays put while those edges move, so its depth changes by that edge's shift.", "The level (+2/−1) isn't settled, since if the localised hole comes out too deep, it comes out too near the valence band. The crossing (+2/−2) doesn't depend on that, and lies 0.53 eV above the valence-band top. At the level (−1/−2) the hole is localised on a single Se (one with 3 Zn neighbours). Its energy is taken from the orbital that it empties, in the distorted cell with that orbital filled, since r²SCAN would spread it out, and moves with the valence-band top from r²SCAN to HSE06.", "At a charge of −2, its 4 nearest Se (at first 2.46 Å away) move about 0.1 Å inwards. At a charge of +2, one Se atom nearby moves 3.0 Å, into the empty site, and then has 3 Se at 2.51 to 2.62 Å. At a charge of −1 the defect has the localised hole. 60% of its orbital is on one Se, with 6% on another Se nearby. The first Se's 3 bonds to Zn, of 2.39 Å, lengthen by between 0.07 and 0.10 Å. The Se moves 0.28 Å relative to those neighbours.", "At a charge of 0 it or the atoms near it can rearrange, but the best such structure that was found misses being stable by 0.05 eV where it comes nearest: one Se atom nearby moves 1.0 Å towards the site, and then has 1 Se at 2.44 Å and 2 Zn at 2.50 Å, while one other Se atom moves 0.6 Å.", "These energies put the crystal 13 meV per atom above its competing phases of other formulas, which is within the functional's error, so it is taken as level with them, which narrows the chemical potentials' range or fixes them.", "At a charge of −1 the defect can capture an electron from the conduction-band bottom, which frees 1.23 eV. The atoms then move, by 3.9 amu^½ Å in mass-weighted distance, and give 0.37 eV to phonons, so the emission peaks at 0.86 eV. Of that relaxation, 0.10 eV is the correction for the cell's size, mostly for the ions' polarisation beyond it. The motion and its forces are only those within the cell. By the forces that set off that motion, the phonons' mean energy is 20 meV, and so the Huang–Rhys factor is 19. That makes the band 0.20 eV wide at half its height in the cold, and 0.33 eV at 300 K. The two states' parabolas cross 0.50 eV up, which is the classical barrier to capture without light. Any error in HSE06's gap passes into these energies. Stiff modes rule the phonons' mean energy, so the Huang–Rhys factor is a lower bound. In our tests in GaN, this method's emission peaks were 0.15 to 0.9 eV too low.", "These numbers aren't settled, and are only for information. Counted from the valence-band top, the runs put the level (+2/−1) at 0.35 eV.", "With the Fermi level less than 0.50 eV below the conduction-band bottom its energy is below zero, so it would form until it had pushed the Fermi level back.", "At a charge of +2 it has in effect become Se on Zn's site beside a vacancy of Se. No barrier to that change was calculated, so a plain vacancy may persist, with other levels. Only the nearest neighbours are listed, so longer bonds may be left out."]}, "run_times": {"this_property": ["Our DFT code, r²SCAN single point (10 atoms, 40 k-points): 6 s on 4 vCPUs (AMD EPYC 9R45).", "Our DFT code, HSE06 single point (10 atoms, 48 k-points): 54 s on 16 vCPUs (Intel Xeon).", "Our DFT code, r²SCAN single point with band energies (10 atoms, 100 k-points, bands at 4 k-points): 33 s on 4 vCPUs (Intel Xeon Platinum 8259CL).", "Our DFT code, r²SCAN DFPT Γ-point phonons, permittivity and Born charges with their ground state (10 atoms, 60 k-points, 405-point k-mesh for the density and further k-points of its own for the field's response): 6.5 min on 4 vCPUs (Intel Xeon 6975P-C).", "pydefect, finite-size charge corrections, 43 runs: 2 to 5 s each on 4 vCPUs (AMD EPYC), summing to 1.9 min.", "Its runs, timed or not, include those on the perfect crystal, and any on an element, but not those behind its hull of competing phases."]}}